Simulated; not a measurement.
{"film": "amorphous In–Hf oxide (In:Hf = 5:1)", "defect": "one added H", "series": "Added H atoms in amorphous In–Hf oxide (In:Hf = 5:1), from site to site", "method": "Plane-wave PAW DFT in our DFT code, at the one k-point (¼, ¼, ¼) and at the film's own fixed lattice. r²SCAN found the structures, with the middle of a smooth cutoff at 330 eV in the searches and then at 540 eV. HSE06, DD-PBE0 and HISS are single points at those structures, at 510 eV. DD-PBE0 has 1/ε∞ = 0.243 of exact exchange, by the film's calculated ε∞, and HISS is a double range-separated hybrid. An even number of electrons was relaxed without spin, and then tested for a lower magnetic state in r²SCAN, but in the hybrids only at saddles with a narrow gap. \"HSE06, relaxed\" is no single point, but has each structure converged again in HSE06. At each charge DFT relaxed starting structures about the site, and for a full shell that stayed there a learned potential proposed more. The lowest form at the site was taken, which needn't be the lowest in the cell. Where hops were searched, it then settled, step by step, into any lower minimum that it reaches with its electrons kept, either over less than 0.2 eV or, if that minimum is no hop away, by a way no higher than its lowest hop. Values are for the settled form unless they say otherwise. H was searched throughout one sphere, of radius 3.5 Å about an O, so its forms lie at different places. At +1 it's a hydroxyl. At −1 it was searched as H⁻ on metal, and separately as a hydroxyl beside two electrons that metals trap within 4.2 Å of the H, and a level takes the lower of those in each method unless it says otherwise. That second search mostly began by drawing two metals together as the O between them made way, or by making room for a lone pair on any Sn, Sb or Ge. It had no learned potential, hops or settling, so how fast its form arises is unknown, and charge 0 wasn't started from it. A hop moves an O or H by over 1.5 Å to another site, or changes what an H is bonded to. It keeps any trapped electrons at every minimum and saddle on its way, and in r²SCAN has a barrier back of at least 0.15 eV. Its barrier is r²SCAN's highest saddle over the start, with no zero-point energy or correction for images. Where it has several, those within 0.1 eV of that one were tested too, and some lower ones, as where its prefactor is large. Its rate adds the waiting time over any of them that lengthens the wait by a quarter or more in some method. An untested one may still be the slowest. A rate is along that one way, and counts no time in any minimum but the start. A hop's end may fall further. A single hop may be undone, so these aren't the activation energies of diffusion. Climbing-image nudged elastic bands (NEBs) ran towards the likeliest neighbouring minima. A saddle was sought at each hump, and any that converged was relaxed down both sides, until saddles, or NEBs with no hump, joined the two ends, or a few rounds had run. The lowest hops found are given, with each sort of end in turn. Rates are from harmonic transition-state theory with quantum modes and no thermal expansion, times Skodje and Truhlar's tunnelling factor for a parabolic barrier. A prefactor is one saddle's rate divided by exp(−barrier/kT), so it includes the zero-point energy, which the barrier leaves out. Every method's rate has r²SCAN's prefactor, in which any other mode within 15 cm⁻¹ of zero counts as 15. The modes are the whole cell's, at the lower cutoff. Structures and charges are r²SCAN's. A metal counts as bonded to O and to H within 2.65 and 2.45 Å for In and 2.75 and 2.45 Å for Hf. A bond to O is broken or made if it passes that by 0.15 Å on both sides. Coordinates are in Å from the O, the vacant site, the H or the middle of two H.", "film's_making": "The film is modelled by 6 cubic and periodic cells of 155 atoms, with no surface and no hydrogen of their own. They're fully oxidised (In at +3, Hf at +4), so no cation dopes them, and they have no carriers. A learned potential cooled each from a melt, at 30 K/ps from 1,900 to 700 K, at no pressure. Its cations began mixed at random, and cells so small can't show whether they would separate. 5 more of this film's cells were dropped for beginning to crystallise. r²SCAN relaxed the cells to zero pressure, though a cube keeps a shear stress, mostly of 1 to 2 GPa, and aged them: it put a vacancy (neutral, and +2) or a proton at each O, or a hydride beside each metal atom, relaxed, undid that and relaxed again, and kept forms that were over 0.04 eV lower with no O–O or metal–metal bond. A wider search can still find lower ones. A sputtered or ALD film isn't made so, and its structure may differ.", "known_errors": "A random sample of defects was repeated, across some tens of amorphous oxides of In or Sn with various other cations. At the same structures, 55 r²SCAN barriers differed in VASP by 0.04 eV (root mean square; 5% of their mean). Against the RPA at the same structures, 227 barriers differed by 14% of their mean in r²SCAN, 8% in HSE06, 7% in DD-PBE0 and 18% in HISS (root mean squares). On average r²SCAN's were 7% lower, and HISS's 7% higher. The following tests are of the same methods in amorphous In–Ga–Zn oxides, and not in this film. At 34 sites r²SCAN's search was repeated with twice the effort and another seed. Of their 50 lowest barriers, 37 stayed within 0.05 eV. The rest moved by a median of 24%, and three several-fold, mostly as the defect began in another form. At the full cutoff and with opposite finite differences, 12 hops' r²SCAN prefactors moved by 0.08 of a decade (root mean square; 20%), but the harmonic approximation itself wasn't tested. Converged again in cells eight times as large, in r²SCAN at the lower cutoff, 61 barriers moved by 0.10 eV (root mean square; 12% of their mean), and most where the defect rearranges the film widely. Nine more had saddles whose filled level lay over r²SCAN's conduction edge or within 0.3 eV of it, and at least four of those ionised. Even with their electrons kept at the defect, the nine fell by 25% on average (17% in HSE06 at those structures), and two by over 75%. ", "lab_check": "Nothing that this method gives for defects in this film has been checked against measurements. Against six measured amorphous oxides with Sn or Mg, HSE06's gaps were on average 31% too narrow, and HISS's and DD-PBE0's 12 and 15% off (root mean squares). What follows is of the same method in oxides of In, Ga and Zn alone. We found no measurement of single hops in a film, or of H⁻'s, so only H⁺'s long-range diffusion was tested. For H⁺ in crystalline In₂O₃, HSE06's diffusivity at 450 °C was 6 times the measured one, within our bar of 30 times, but its activation energy was 44% (0.21 eV) too high, which misses our bar of 25%. In amorphous InGaZnO₄, HSE06's diffusivity (a geometric mean of eight cells) was off from four measured ones by a factor of 12 (from the logarithms' root mean square), within the bar of 30, being about 12 times too low at 100 °C and 19 times too high at 400. Its activation energy was 54% (0.44 eV) over the slope through those four, which misses the bar of 25%, and the other methods' were 46 to 68% over. The search was widened after the first comparison, in which HSE06 had a factor of 14 and 61%. The four are from one study, by way of a later paper's figure, of films rich in H whose ratio we took to be 1:1:1, and don't lie on one line: deuterium's slope up to 200 °C is 0.89 eV, and H's from 300 °C is 1.29. In crystalline ZnO, where we set no bar as measured slopes disagree, HSE06's diffusivity at 300 °C was about 85 times two measured ones, which traps may lower. Models of films' anneals and transistors' drift that were built on like calculations have missed their tests against measurements.", "cell": {"atoms": "In50 Hf10 O95", "side_Å": 12.74, "film's_density_g/cm³": 7.47}, "site": "cell 4, site 87, an O that was chosen at random, apart from its cell's others", "charges": [{"charge": "+1", "start": {"hydrogen_is": "a hydroxyl", "hydrogen": [{"nearest_O_Å": 0.972, "next_O_Å": 2.04, "between_those_O_Å": 2.6, "nearest_O's_metals": "In at 2.21 Å (6 O), In at 2.28 Å (6 O), In at 2.36 Å (6 O)", "Bader_charge_e": 0.58}]}, "search": "27 relaxations at neighbouring places, 76 NEBs and 99 saddles", "hops": [{"hop": "the proton moves to another O", "saddles_on_the_way": 1, "H_moves_Å": [1.08], "film's_change": {"furthest_move": "O by 0.55 Å", "move_over_0.5_Å": "1 O", "bonds_broken": "1 In–O"}, "saddle": {"its_unstable_mode_moves_most": "H", "hydrogen": [{"nearest_O_Å": 1.223, "next_O_Å": 1.24, "between_those_O_Å": 2.39, "nearest_O's_metals": "In at 2.08 Å (6 O), In at 2.28 Å (6 O), In at 2.30 Å (6 O)", "Bader_charge_e": 0.6}], "atoms_within_3.5_Å_of_the_moving_H_xyz": "H 0.00 0.00 0.00; O 0.95 -0.70 -0.34; O -0.96 0.75 -0.22; In 0.24 0.52 -2.14; O 1.10 2.21 1.09; In -2.53 -0.69 -0.66; O -0.99 -1.37 -2.12; O -1.65 -2.10 0.66; In -0.05 -2.74 -0.69; In 2.18 -1.38 1.19; O 0.73 -0.67 2.80; In -0.85 2.82 0.39; In 2.76 1.55 0.05; O 2.12 1.50 -1.90; In 0.36 1.39 2.94", "imaginary_wavenumber_cm⁻¹": 1022}, "end": {"hydrogen_is": "a hydroxyl", "hydrogen": [{"nearest_O_Å": 1.0, "next_O_Å": 1.71, "between_those_O_Å": 2.58, "nearest_O's_metals": "In at 2.10 Å (6 O), In at 2.35 Å (6 O), In at 2.36 Å (6 O)", "Bader_charge_e": 0.61}]}, "end_over_the_start_eV": {"r²SCAN": 0.24, "HSE06": 0.17, "DD-PBE0": 0.18, "HISS": 0.13, "HSE06, relaxed": 0.17}, "barrier_eV": {"r²SCAN": 0.4, "HSE06": 0.37, "DD-PBE0": 0.38, "HISS": 0.4, "HSE06, relaxed": 0.37}, "barrier's_range_across_methods": {"eV": 0.04, "percent_of_their_mean": 10}, "zero-point_change_eV": -0.11, "rates": {"100 °C": {"prefactor_THz": 59.0, "log10_of_the_rate_per_second": {"r²SCAN": 8.4, "HSE06": 8.8, "DD-PBE0": 8.7, "HISS": 8.3, "HSE06, relaxed": 8.8}, "range_in_decades": 0.5, "H's_rate_over_D's": 3.5}, "250 °C": {"prefactor_THz": 20.0, "log10_of_the_rate_per_second": {"r²SCAN": 9.5, "HSE06": 9.7, "DD-PBE0": 9.7, "HISS": 9.4, "HSE06, relaxed": 9.8}, "range_in_decades": 0.4, "H's_rate_over_D's": 2.6}, "400 °C": {"prefactor_THz": 11.0, "log10_of_the_rate_per_second": {"r²SCAN": 10.1, "HSE06": 10.3, "DD-PBE0": 10.2, "HISS": 10.0, "HSE06, relaxed": 10.3}, "range_in_decades": 0.3, "H's_rate_over_D's": 2.2}}}, {"hop": "the proton moves to another O", "saddles_on_the_way": 2, "at_the_highest": "H turns on its O", "H_moves_Å": [3.28], "film's_change": {"furthest_move": "O by 0.37 Å", "bonds_broken": "1 In–O", "bonds_made": "1 In–O"}, "saddle": {"its_unstable_mode_moves_most": "H", "hydrogen": [{"nearest_O_Å": 0.963, "next_O_Å": 2.17, "between_those_O_Å": 3.08, "nearest_O's_metals": "In at 2.16 Å (4 O), In at 2.19 Å (5 O)", "Bader_charge_e": 0.52}], "atoms_within_3.5_Å_of_the_moving_H_xyz": "H 0.00 0.00 0.00; O 0.31 -0.85 0.33; O -0.77 1.43 -1.44; In -2.27 0.36 -0.43; In 2.05 -1.14 -0.90; In 1.08 2.22 -0.58; O -1.99 0.35 1.63; In -0.77 -1.31 2.17; O 2.63 0.78 -0.58; O -2.17 -1.68 -1.05; O 1.04 -1.07 -2.67; O 1.57 2.16 1.57; O 0.52 0.02 3.13", "imaginary_wavenumber_cm⁻¹": 183}, "end": {"hydrogen_is": "a hydroxyl", "hydrogen": [{"nearest_O_Å": 0.976, "next_O_Å": 1.99, "between_those_O_Å": 2.74, "nearest_O's_metals": "In at 2.19 Å (4 O), In at 2.32 Å (5 O), In at 2.37 Å (5 O)", "Bader_charge_e": 0.56}]}, "end_over_the_start_eV": {"r²SCAN": 0.35, "HSE06": 0.33, "DD-PBE0": 0.33, "HISS": 0.34, "HSE06, relaxed": 0.33}, "barrier_eV": {"r²SCAN": 0.75, "HSE06": 0.75, "DD-PBE0": 0.75, "HISS": 0.8, "HSE06, relaxed": 0.77}, "barrier's_range_across_methods": {"eV": 0.06, "percent_of_their_mean": 7}, "zero-point_change_eV": -0.03, "rates": {"100 °C": {"prefactor_THz": 11.0, "log10_of_the_rate_per_second": {"r²SCAN": 3.0, "HSE06": 2.8, "DD-PBE0": 2.8, "HISS": 2.2, "HSE06, relaxed": 2.7}, "range_in_decades": 0.8, "H's_rate_over_D's": 1.3}, "250 °C": {"prefactor_THz": 10.0, "log10_of_the_rate_per_second": {"r²SCAN": 5.8, "HSE06": 5.7, "DD-PBE0": 5.7, "HISS": 5.3, "HSE06, relaxed": 5.6}, "range_in_decades": 0.5, "H's_rate_over_D's": 1.2}, "400 °C": {"prefactor_THz": 9.8, "log10_of_the_rate_per_second": {"r²SCAN": 7.4, "HSE06": 7.3, "DD-PBE0": 7.3, "HISS": 7.0, "HSE06, relaxed": 7.3}, "range_in_decades": 0.4, "H's_rate_over_D's": 1.2}}}, {"hop": "the proton moves to another O", "saddles_on_the_way": 3, "H_moves_Å": [4.29], "film's_change": {"furthest_move": "O by 0.61 Å", "move_over_0.5_Å": "1 O", "bonds_broken": "1 In–O", "bonds_made": "1 In–O"}, "saddle": {"its_unstable_mode_moves_most": "H", "hydrogen": [{"nearest_O_Å": 1.184, "next_O_Å": 1.27, "between_those_O_Å": 2.36, "nearest_O's_metals": "In at 2.07 Å (4 O), In at 2.14 Å (6 O), In at 2.36 Å (5 O)", "Bader_charge_e": 0.59}], "atoms_within_3.5_Å_of_the_moving_H_xyz": "H 0.00 0.00 0.00; O 0.70 -0.73 -0.61; O -0.75 1.02 0.02; In 0.24 0.82 -1.91; In -0.79 -2.25 -0.82; O 1.75 0.48 1.85; In 0.61 2.17 1.45; O -2.13 -1.46 0.92; In -2.43 0.61 1.33; In 2.79 -0.50 0.47; O 0.16 -3.05 1.04; O 0.91 2.70 -1.72; O -1.31 2.02 2.47", "imaginary_wavenumber_cm⁻¹": 954}, "end": {"hydrogen_is": "a hydroxyl", "hydrogen": [{"nearest_O_Å": 0.988, "next_O_Å": 1.77, "between_those_O_Å": 2.66, "nearest_O's_metals": "In at 2.06 Å (4 O), In at 2.15 Å (6 O)", "Bader_charge_e": 0.61}]}, "end_over_the_start_eV": {"r²SCAN": 0.26, "HSE06": 0.21, "DD-PBE0": 0.21, "HISS": 0.2, "HSE06, relaxed": 0.21}, "barrier_eV": {"r²SCAN": 1.09, "HSE06": 1.13, "DD-PBE0": 1.14, "HISS": 1.3, "HSE06, relaxed": 1.15}, "barrier's_range_across_methods": {"eV": 0.21, "percent_of_their_mean": 18}, "zero-point_change_eV": -0.12, "rates": {"100 °C": {"prefactor_THz": 300.0, "log10_of_the_rate_per_second": {"r²SCAN": -0.3, "HSE06": -0.8, "DD-PBE0": -0.9, "HISS": -3.0, "HSE06, relaxed": -1.1}, "range_in_decades": 2.8, "H's_rate_over_D's": 4.4}, "250 °C": {"prefactor_THz": 86.0, "log10_of_the_rate_per_second": {"r²SCAN": 3.4, "HSE06": 3.0, "DD-PBE0": 3.0, "HISS": 1.4, "HSE06, relaxed": 2.8}, "range_in_decades": 2.0, "H's_rate_over_D's": 2.9}, "400 °C": {"prefactor_THz": 46.0, "log10_of_the_rate_per_second": {"r²SCAN": 5.5, "HSE06": 5.2, "DD-PBE0": 5.1, "HISS": 4.0, "HSE06, relaxed": 5.0}, "range_in_decades": 1.5, "H's_rate_over_D's": 2.3}}}], "notes": ["It also shifts to and from a neighbouring place, over less than 0.2 eV and with too low a barrier back to count as a hop."]}, {"charge": "−1", "start": {"hydrogen_is": "H on metal", "hydrogen": [{"nearest_O_Å": 2.537, "its_metals": "In at 1.80 Å (4 O), In at 1.89 Å (5 O)", "Bader_charge_e": -0.38}]}, "search": "43 relaxations at neighbouring places, 18 NEBs and 24 saddles", "ionising": "It can give electrons to the conduction band, as it becomes a hydroxyl. In r²SCAN the lowest such way found has its top 1.45 eV over the start. That is only an upper bound, and has no rate, since the band lies well over its true edge at this k-point.", "hops": [{"hop": "from H on metal to a hydroxyl", "saddles_on_the_way": 1, "H_moves_Å": [3.5], "film's_change": {"furthest_move": "O by 0.47 Å"}, "saddle": {"its_unstable_mode_moves_most": "H", "hydrogen": [{"nearest_O_Å": 1.475, "its_metals": "In at 1.87 Å (4 O), In at 1.93 Å (5 O)", "Bader_charge_e": -0.1}], "atoms_within_3.5_Å_of_the_moving_H_xyz": "H 0.00 0.00 0.00; O 0.59 0.95 0.96; In -0.26 1.37 -1.25; In -1.00 -1.52 -0.63; O -0.10 -2.34 1.33; O -2.39 -0.71 1.24; In 2.62 0.29 1.15; O 2.44 -1.61 0.40; O -1.93 2.26 -0.39; O 0.49 -2.86 -1.35; Hf -1.17 -1.50 2.78; In 0.42 2.82 1.85; In -2.76 1.36 1.45; O -1.75 -1.39 -2.62", "imaginary_wavenumber_cm⁻¹": 1083}, "end": {"hydrogen_is": "a hydroxyl", "hydrogen": [{"nearest_O_Å": 0.988, "next_O_Å": 1.72, "between_those_O_Å": 2.7, "nearest_O's_metals": "In at 2.10 Å (5 O), In at 2.20 Å (5 O)", "Bader_charge_e": 0.59}], "trapped_electrons": {"of_the_highest_filled_level": "In with 3 O has 24% (and gains 0.60 e), In with 5 O has 17% (and gains 0.45 e)", "closest_of_those_metals": "In–In at 2.74 Å, against 3.22 in the perfect film"}}, "end_over_the_start_eV": {"r²SCAN": -0.71, "HSE06": -0.82, "DD-PBE0": -0.82, "HISS": -0.76, "HSE06, relaxed": -0.83}, "barrier_eV": {"r²SCAN": 0.79, "HSE06": 0.76, "DD-PBE0": 0.77, "HISS": 0.86, "HSE06, relaxed": 0.76}, "barrier's_range_across_methods": {"eV": 0.1, "percent_of_their_mean": 13}, "zero-point_change_eV": -0.07, "rates": {"100 °C": {"prefactor_THz": 260.0, "log10_of_the_rate_per_second": {"r²SCAN": 3.7, "HSE06": 4.1, "DD-PBE0": 4.1, "HISS": 2.8, "HSE06, relaxed": 4.2}, "range_in_decades": 1.4, "H's_rate_over_D's": 3.0}, "250 °C": {"prefactor_THz": 110.0, "log10_of_the_rate_per_second": {"r²SCAN": 6.4, "HSE06": 6.7, "DD-PBE0": 6.7, "HISS": 5.7, "HSE06, relaxed": 6.7}, "range_in_decades": 1.0, "H's_rate_over_D's": 2.0}, "400 °C": {"prefactor_THz": 82.0, "log10_of_the_rate_per_second": {"r²SCAN": 8.0, "HSE06": 8.2, "DD-PBE0": 8.2, "HISS": 7.5, "HSE06, relaxed": 8.2}, "range_in_decades": 0.8, "H's_rate_over_D's": 1.7}}}, {"hop": "from H on metal to a hydroxyl", "saddles_on_the_way": 1, "H_moves_Å": [1.99], "film's_change": {"furthest_move": "O by 0.43 Å"}, "saddle": {"its_unstable_mode_moves_most": "H", "hydrogen": [{"nearest_O_Å": 1.478, "its_metals": "In at 1.88 Å (5 O), In at 1.98 Å (4 O)", "Bader_charge_e": -0.06}], "atoms_within_3.5_Å_of_the_moving_H_xyz": "H 0.00 0.00 0.00; O -0.92 -0.90 -0.73; In -0.25 -1.09 1.51; In 0.52 1.74 0.78; O -0.32 1.95 -1.28; In -2.10 0.81 -1.56; O 1.23 -2.38 0.63; In -0.23 -1.82 -2.62; O 1.80 -1.61 -2.16; O -1.18 2.72 1.55; O 1.25 1.37 2.81; O -3.30 1.07 0.17", "imaginary_wavenumber_cm⁻¹": 1207}, "end": {"hydrogen_is": "a hydroxyl", "hydrogen": [{"nearest_O_Å": 0.98, "next_O_Å": 1.9, "between_those_O_Å": 2.65, "nearest_O's_metals": "In at 2.19 Å (6 O), In at 2.31 Å (6 O), In at 2.40 Å (5 O), In at 2.51 Å (6 O)", "Bader_charge_e": 0.59}], "trapped_electrons": {"of_the_highest_filled_level": "In with 5 O has 21% (and gains 0.60 e), In with 4 O has 16% (and gains 0.42 e)", "closest_of_those_metals": "In–In at 2.77 Å, against 3.22 in the perfect film"}}, "end_over_the_start_eV": {"r²SCAN": -0.33, "HSE06": -0.45, "DD-PBE0": -0.45, "HISS": -0.36, "HSE06, relaxed": -0.45}, "barrier_eV": {"r²SCAN": 0.92, "HSE06": 0.94, "DD-PBE0": 0.95, "HISS": 1.12, "HSE06, relaxed": 0.94}, "barrier's_range_across_methods": {"eV": 0.2, "percent_of_their_mean": 21}, "zero-point_change_eV": -0.08, "rates": {"100 °C": {"prefactor_THz": 430.0, "log10_of_the_rate_per_second": {"r²SCAN": 2.2, "HSE06": 1.9, "DD-PBE0": 1.9, "HISS": -0.5, "HSE06, relaxed": 2.0}, "range_in_decades": 2.7, "H's_rate_over_D's": 3.5}, "250 °C": {"prefactor_THz": 150.0, "log10_of_the_rate_per_second": {"r²SCAN": 5.3, "HSE06": 5.1, "DD-PBE0": 5.1, "HISS": 3.4, "HSE06, relaxed": 5.1}, "range_in_decades": 2.0, "H's_rate_over_D's": 2.1}, "400 °C": {"prefactor_THz": 100.0, "log10_of_the_rate_per_second": {"r²SCAN": 7.1, "HSE06": 7.0, "DD-PBE0": 6.9, "HISS": 5.6, "HSE06, relaxed": 7.0}, "range_in_decades": 1.5, "H's_rate_over_D's": 1.8}}}]}], "note_on_the_runs": "A run of rough relaxations has up to four, with the time of all and the steps of the longest.", "run_times": ["rough r²SCAN relaxations of a search, in our DFT code, 20 runs (156 atoms): 219 to 1,796 s each on 4 vCPUs (AMD EPYC, Intel Xeon).", "rough r²SCAN bands, with their saddles and descents, in our DFT code, 94 runs (156 atoms): 283 to 7,399 s each on 4 vCPUs (AMD EPYC, Intel Xeon).", "r²SCAN saddle search and single point, in our DFT code, 6 runs (156 atoms): 302 to 789 s each on 8 vCPUs (AMD EPYC, Intel Xeon).", "single points in HSE06, DD-PBE0, HISS, with the search for lower states, in our DFT code, 10 runs (156 atoms): 44 to 64 s each on one H100.", "HSE06 saddle search and single point, in our DFT code, 5 runs (156 atoms): 32 to 37 s each on one H100.", "r²SCAN relaxation and single point, in our DFT code, 5 runs (156 atoms): 287 to 719 s each on 8 vCPUs (AMD EPYC, Intel Xeon).", "HSE06 relaxation and single point, in our DFT code, 5 runs (156 atoms): 25 to 27 s each on one H100.", "the whole cell's rough r²SCAN force constants, by finite differences, in our DFT code, 7 runs (156 atoms): 178 to 212 s each on one H100."]}